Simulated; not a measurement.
{"formula": "Ba4Cu3Ge20", "space_group": "Pm-3n", "property": "relaxed structure and ground state", "method": {"name": "rev-vdW-DF2", "program": "VASP 6.6.1", "in_general": "The crystal is relaxed with density functional theory in VASP, a plane-wave PAW code, using rev-vdW-DF2, a nonlocal van der Waals functional, with spin. DFT starts from a learned potential's guess (PET-MAD or PET-OMat) where that lies near the starting structure, and from the starting structure too where the guess goes far. A few collinear magnetic orders are tried wherever a moment survives, and the relaxation keeps the starting symmetry unless such an order lowers it. All this is at 0 K, for perfectly ordered crystals, without zero-point energy, spin–orbit coupling or a Hubbard U. VASP gives the energies, forces and stresses, and our own optimiser moves the atoms and the cell, with the stress corrected for the finite cutoff."}, "structure": {"cell": {"a": 10.722}, "sites": [["Ba", "2a", 0, 0, 0], ["Ba", "6c", 0.25, 0, 0.5], ["Cu", "6d", 0.25, 0.5, 0], ["Ge", "16i", 0.183, 0.183, 0.183], ["Ge", "24k", 0, 0.1193, 0.3175]], "relaxed_in": "rev-vdW-DF2", "starting_structure": "a measured one from the Crystallography Open Database", "before_relaxation": {"space_group": "Pm-3n", "cell": {"a": 10.676}, "sites": [["Ba", "2a", 0, 0, 0], ["Ba", "6c", 0.25, 0, 0.5], ["Cu", "6d", 0.25, 0.5, 0], ["Ge", "16i", 0.1832, 0.1832, 0.1832], ["Ge", "24k", 0, 0.1194, 0.3148]]}}, "values": {"volume_Å3_per_atom": 22.83, "density_g_per_cm3": 5.91, "formation_energy_eV_per_atom": -0.317, "band_gap_eV": 0.0, "magnetic_order": "none"}, "measured": ["Measured at an unlisted temperature: a = 10.676 Å (Johnsen et al., Chemistry of Materials 18, 4633, 2006; COD 4002394). The relaxed volume is 1.3% larger. In the measured cell, the relaxed fractional coordinates put every atom within 0.03 Å of its measured place."], "notes_on_the_results": {"notes": ["Relaxed Ba₄Cu₃Ge₂₀: space group Pm-3n, 54 atoms in the primitive cell, 22.83 Å³ per atom, 5.91 g/cm³", "Neighbours: Ba1 has 20 Ge (8 at 3.40 and 12 at 3.64 Å). Ba2 has 20 Ge (8 at 3.56, 8 at 3.99 and 4 at 4.15 Å) and 4 Cu at 3.79 Å. Cu has 4 Ge at 2.41 Å and 4 Ba at 3.79 Å. Ge1 has 4 Ge (1 at 2.49 and 3 at 2.53 Å), 4 Ba (1 at 3.40 and 3 at 3.99 Å) and 3 Cu at 3.99 Å [6 more Ge at 3.92 to 4.01 Å]. Ge2 has 1 Cu at 2.41 Å, 3 Ge (2 at 2.53 and 1 at 2.56 Å) and 4 Ba (2 at 3.56, 1 at 3.64 and 1 at 4.15 Å) [7 more Ge at 3.91 to 4.05 Å].", "Formation energy: −0.317 eV per atom, from bcc Ba (space group Im-3m), fcc Cu (space group Fm-3m) and Ge (space group Fd-3m).", "Magnetism: no moments survive from a start with parallel spins.", "Band gap (rev-vdW-DF2): none, so it is a metal. The density of states at the Fermi level, averaged over about 0.1 eV, is 0.30 per eV per atom."]}, "run_times": {"this_calculation": ["The learned potential PET-MAD, first guess at the structure, which DFT may not use (54 atoms): 14 s on 4 vCPUs (AMD EPYC).", "VASP, rev-vdW-DF2 single point, 2 runs (54 atoms): 7.3 min (4 k-points, spin-polarised, light settings) and 28 min (54 k-points) on 32 vCPUs (AMD EPYC).", "The learned potential PET-OMat, finite-difference Hessian to precondition DFT's relaxation (54 atoms): 11 s on 4 vCPUs (AMD EPYC).", "VASP, rev-vdW-DF2 relaxation (54 atoms, 3×3×3 k-mesh, 4 steps): 24 min on 32 vCPUs (AMD EPYC).", "VASP, rev-vdW-DF2 single point with band energies (54 atoms, 54 k-points, bands at 26 k-points): 64 min on 32 vCPUs (AMD EPYC).", "Together these used 66 vCPU-hours."]}}